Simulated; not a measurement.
{"molecule": "BH(CO)", "what": "The cross section and rate for the ionisation of carbonylhydridoboron by electrons, with its polarisability, in the gas", "formula": "CHBO", "ligands": {"CO": "carbonyl"}, "about": "Each species is calculated as one molecule in vacuum, in its lowest form found. Molecules are chosen to fill series, and some have never been made.", "series": ["The ions of MH(CO), in the gas", "The ions of BHL (L neutral), in the gas", "The ions of BHₙ(CO), in the gas"], "method": {"structure": "The lowest form found of the neutral, a triplet, from starts that the learned potential OrbMol-v2 proposed. It was relaxed in ωB97X-D3(BJ), in PySCF.", "cross_section": "The binary-encounter-Bethe (BEB) model of Kim and Rudd (Phys. Rev. A 50, 3954), a formula with no fitted constant, on the binding and kinetic energies of Hartree–Fock orbitals from PySCF 2.15.1. Those are in def2-TZVP. The level with the largest share (100%) of the orbital that ωB97X-D3(BJ)'s ion lacks is moved to ωB97M-V's vertical ionisation energy, as is any that lies above that, and the others keep Hartree–Fock's energies, which are often too deep. The rates depend strongly on those levels, so they're rougher than the peak. It's the total over all the ions that a collision gives, but leaves out excitation followed by autoionisation. Orbitals of like energies are listed together.", "on_G₀W₀'s_levels": "The same sum, on ωB97X-D3(BJ)'s orbitals in that basis, with their binding energies from PySCF's G₀W₀ (density-fitted, by analytic continuation), and with no level moved. Each estimates a band of the photoelectron spectrum, without spin–orbit coupling, though beyond about 20 eV a real band often breaks up into satellites. Levels that DFT puts deeper than 40 eV only keep DFT's energies, and are marked so. A level's make-up is Löwdin's, in the free atoms' orbitals. Each spin has levels of its own, which only roughly stand for the ion's multiplets.", "dipole_and_polarisability": "ωB97M-V without its VV10 term, in PySCF, with all electrons in x2c-TZVPPall and diffuse functions. The polarisability is the electronic part alone, from the dipole in small static fields."}, "checks_against_measurements": ["On 13 measured peak cross sections of main-group molecules (etchants, CO2 and halides of Si, Ga, Ge and Sn), BEB on Hartree–Fock's levels is off by a mean of 1.54 Å² (20.6%), and it misses the limits that were set beforehand (20% in values, 50% in their differences, and 85% of those with the right sign). Its mean signed error is -9.8%, and its largest is 3.71 Å². Its differences between related molecules are 38% off, and 10 of the 11 that are clearly not zero have the right sign. On those 13, BEB on G₀W₀'s levels is off by 22.7%, and misses the limits too. On 7 more (alcohols, oxides of nitrogen and C2H2), which are too few to judge, the two are off by 12.5% and 20.6%, or 16.1% and 19.5% with a rough value for SiMe4.", "The rates, and the cross sections away from the peak, aren't checked.", "On 240 measured photoelectron bands up to 20 eV, of 50 small closed-shell molecules with no metal (matched in order), G₀W₀ is off by a mean of 0.24 eV (1.6%) and at most 1.0 eV, which passes the limit of 3% that was set beforehand. On 58 measured first bands of closed shells, many with heavy atoms, G₀W₀ is off by a mean of 0.15 eV (1.3%) and at most 0.5 eV, which passes the limit of 3% that was set beforehand. Radicals' aren't checked.", "On 16 measured polarisabilities (of hydrides, halides, three metallocenes and OsO4), ωB97M-V is off by a mean of 0.31 Å³ (3.6%), which passes the limit of 6% that was set beforehand, as do its trends. It had no case like this one, so this counts as unchecked."], "vertical_ionisation_energy_eV": {"ωB97M-V": 9.45, "PBE0-D3(BJ)": 9.65, "r²SCAN-D4": 9.68, "B2GP-PLYP-D3(BJ)": 9.33, "CCSD(T)": 9.33}, "Hartree–Fock_orbitals_[binding_eV,kinetic_eV,electrons]": [[9.9, 31.7, 2, "moved to the ionisation energy"], [15.3, 47.1, 2], [16.6, 23.0, 1], [16.9, 25.2, 1], [18.4, 55.8, 2], [19.1, 62.6, 1], [20.4, 66.0, 1], [22.6, 51.8, 1], [25.4, 45.5, 1], [39.1, 74.2, 1], [40.7, 78.5, 1], [207.8, 296.6, 2], [309.0, 436.0, 2], [561.6, 794.5, 2]], "BEB_cross_section_Å²": {"10 eV": 0.0828, "12 eV": 0.397, "15 eV": 0.813, "20 eV": 1.67, "30 eV": 3.24, "50 eV": 4.62, "70 eV": 4.98, "100 eV": 4.93, "200 eV": 4.02, "500 eV": 2.42, "1000 eV": 1.48}, "its_peak": {"eV": 80, "Å²": 5.01}, "BEB_rate_coefficient_for_Maxwellian_electrons_m³_per_s": {"kT = 2 eV": {"value": 1.7e-16, "with_the_methods'_highest_and_lowest_ionisation_energies": [1.5e-16, 1.9e-16]}, "kT = 3 eV": {"value": 1.2e-15, "with_the_methods'_highest_and_lowest_ionisation_energies": [1.1e-15, 1.2e-15]}, "kT = 5 eV": {"value": 6.8e-15, "with_the_methods'_highest_and_lowest_ionisation_energies": [6.3e-15, 7e-15]}, "kT = 10 eV": {"value": 3.4e-14, "with_the_methods'_highest_and_lowest_ionisation_energies": [3.2e-14, 3.4e-14]}}, "on_G₀W₀'s_levels": {"G₀W₀_levels_[binding_eV,kinetic_eV,electrons,make-up]": [[9.5, 36.1, 2, "48% B 2p, 24% O 2p"], [14.9, 49.9, 2, "62% O 2p, 35% C 2p"], [15.6, 25.7, 1, "43% H 1s, 30% B 2p"], [16.0, 26.9, 1, "40% H 1s, 31% B 2p"], [16.1, 52.7, 2, "64% O 2p, 31% C 2p"], [17.1, 64.7, 1, "60% O 2p"], [17.9, 66.5, 1, "63% O 2p"], [20.5, 49.2, 1, "32% C 2s, 25% C 2p"], [22.1, 46.6, 1, "31% C 2s, 25% C 2p"], [34.2, 77.5, 2, "58% O 2s"], [187.5, 296.1, 2, "99% B 1s", "DFT's"], [282.4, 435.3, 2, "99% C 1s", "DFT's"], [524.9, 793.8, 2, "100% O 1s", "DFT's"]], "BEB_cross_section_Å²": {"10 eV": 0.0681, "12 eV": 0.354, "15 eV": 0.744, "20 eV": 1.78, "30 eV": 3.51, "50 eV": 5.0, "70 eV": 5.39, "100 eV": 5.33, "200 eV": 4.34, "500 eV": 2.61, "1000 eV": 1.6}, "its_peak": {"eV": 80, "Å²": 5.42}, "BEB_rate_coefficient_for_Maxwellian_electrons_m³_per_s": {"kT = 2 eV": 1.6e-16, "kT = 3 eV": 1.1e-15, "kT = 5 eV": 6.9e-15, "kT = 10 eV": 3.6e-14}, "agreement": "Its first level, at 9.50 eV, is 1% above ωB97M-V's vertical ionisation energy. Its peak is 8% above that on Hartree–Fock's levels, and its rate at kT = 3 eV is 3% below theirs."}, "in_ωB97M-V": {"dipole_moment_D": 1.47, "mean_polarisability_Å³": 4.88}, "atoms_in_ωB97X-D3(BJ)_Å": "B 0.000 0.000 0.000; H -0.336 0.711 -0.866; C 0.400 -0.849 1.032; O 0.735 -1.561 1.898", "run_times": ["ωB97X-D3(BJ) relaxations of a neutral species, with its vibrations, and its single points in four functionals and with spin–orbit coupling, and its ions at that structure, its Hartree–Fock orbitals and its dipole in small fields, in PySCF (4 atoms): 170 s on 4 vCPUs (AMD EPYC).", "ωB97X-D3(BJ) single points of a neutral and its cation, with the neutral's Hartree–Fock orbitals and G0W0 levels, in PySCF (4 atoms): 11 s on 4 vCPUs (AMD EPYC)."]}